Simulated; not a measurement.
{"formula": "Ca2HfZrO6", "space_group": "P2_1/c", "property": "point defect", "of": {"defect": "N on O's site", "site": ["O", "4e", 0.1407, 0.2016, 0.4436]}, "method": {"name": "DD-RSH-CAM supercell at one k-point, with the atoms held where r²SCAN left them after a search in PBEsol, and corrected for its size", "program": "VASP 6.6.1, with our DFT code for the band gap and the permittivities, and pydefect 0.10.1 for the correction", "known_error": "Four deep acceptors' levels were 0.4 to 1.2 eV deeper than measured."}, "notes": ["The remaining notes are on the crystal's structure and ground state.", "The gap in r²SCAN is typically 20 to 30% too narrow, by our tests."], "caution": "Some of these results are doubtful; see the notes after them.", "structure": {"cell": {"a": 5.567, "b": 5.753, "c": 9.737, "beta": 124.85}, "sites": [["Ca", "4e", 0.2367, 0.051, 0.7501], ["Hf", "2a", 0, 0, 0], ["Zr", "2d", 0.5, 0, 0.5], ["O", "4e", 0.1407, 0.2016, 0.4436], ["O", "4e", 0.2449, 0.6998, 0.444], ["O", "4e", 0.3549, 0.0401, 0.2489]], "relaxed_in": "r²SCAN", "starting_structure": "a calculated one from the Alexandria database"}, "values": {"host_band_gap_eV": 7.25, "stable_charges": [3, 2, 0, -1], "further_charges_may_be_stable": true, "transition_levels": [{"charges": "+3/+2", "above_valence_band_eV": 2.24, "below_conduction_band_eV": 5.02}, {"charges": "+2/0", "above_valence_band_eV": 2.91, "below_conduction_band_eV": 4.34}, {"charges": "0/-1", "above_valence_band_eV": 3.28, "below_conduction_band_eV": 3.97}]}, "ground_state": {"method": "r²SCAN", "program": "our DFT code", "energy_above_hull_meV_per_atom": 0, "magnetic_order": "none"}, "notes_on_the_results": {"notes": ["Charges from +3 to −1 were calculated, in a supercell of 80 atoms whose images lie 11.1 Å apart. There, at one mean-value k-point, away from Γ, VASP relaxed 21 defect structures with PBEsol, and then, with r²SCAN, the best at each charge that the defect held. A relaxation stops, often at its first step in the second functional, once it is predicted to gain under 4 meV more in the first or 8 meV in the second, and that gain is counted. One that runs out of steps may have up to 50 meV left. The size correction (after Kumagai and Oba) uses a static permittivity of 27 to 45 by axis. Of three sites it is on the one that is lowest at a charge of −1, by 0.00 and 0.07 eV in PBEsol. Its other charges were started only there, and on another site its levels may differ.", "VASP then ran DD-RSH-CAM on five of the defect's structures and on the perfect cell, with the atoms held. Those are the states that were stable in r²SCAN or might become so, and the hybrid hasn't tested any other charge. The valence-band top is the perfect cell's highest level, moved by r²SCAN's step from its k-point to the true top, and the gap of 7.3 eV is DD-RSH-CAM's by our DFT code. These values leave out spin–orbit coupling, which narrows the ground state's gap by 0.03 eV. DD-RSH-CAM's share of exact exchange falls from 100% at short range to 24% at long range, which is the inverse of the crystal's electronic permittivity, and is half way between at 0.3 Å. Where a band edge is made of d levels whose shell isn't full, DD-RSH-CAM's gap can be far too wide: by 1 to 3 eV in the monoxides from MnO to NiO (Liu et al., 2020, J. Phys.: Condens. Matter 32, 015502). In our tests it is 0.7 eV too wide in TiO₂, whose shell is empty, and in LiCoO₂, whose cobalt has no moment, it is 6.5 eV where HSE06 gives 4.2.", "As the Fermi level rises through the gap, the defect's charge goes from +3 to +2, then 0, then −1. (+3/+2) lies 2.24 eV above the valence-band top and 5.02 eV below the conduction-band bottom. (+2/0) lies 2.91 eV above the valence-band top and 4.34 eV below the conduction-band bottom. It takes more than one electron at once, but there the charge +1 lies 0.10 eV higher, so near that a negative U isn't shown. (0/−1) lies 3.28 eV above the valence-band top and 3.97 eV below the conduction-band bottom.", "Counting from the valence-band top, the study from r²SCAN's energies, in HSE06's gap of 5.9 eV, has (+3/+2) at 1.38 eV; (+2/0) at 1.85 eV; (0/−1) at 2.26 eV. That puts (+3/+2) 4.48 eV, (+2/0) 4.00 eV and (0/−1) 3.59 eV below HSE06's conduction-band bottom.", "At a charge of −1, it has 1 Zr at 2.02 Å, 1 Hf at 2.03 Å and 1 Ca at 2.36 Å, where O had 1 Hf at 2.09 Å, 1 Zr at 2.10 Å and 1 Ca at 2.36 Å. At a charge of 0, with one unpaired electron and 78% of the atoms' spin on one N, it has 1 Hf at 2.14 Å, 1 Zr at 2.17 Å and 2 Ca at 2.45 to 2.60 Å, where O had 1 Hf at 2.09 Å, 1 Zr at 2.10 Å and 2 Ca at 2.36 to 2.65 Å. At a charge of +2, with one unpaired electron and 67% of the atoms' spin on one N, it has 1 O at 1.40 Å and 1 Hf at 2.18 Å, where O had 1 Hf at 2.09 Å, 1 Zr at 2.10 Å and 1 Ca at 2.36 Å (of which 1 Ca is now 2.99 Å away and 1 Zr is now 2.30 Å away), and lies 0.6 Å off the site, and one O atom has moved 1.0 Å towards the defect's site. At a charge of +3, with two unpaired electrons and 87% of the atoms' spin on one N and one O, it has 1 O at 1.29 Å, where O had 1 Hf at 2.09 Å, 1 Zr at 2.10 Å and 1 Ca at 2.36 Å (of which 1 Ca is now 3.40 Å away, 1 Hf is now 2.31 Å away and 1 Zr is now 2.40 Å away), and lies 1.0 Å off the site, and one O atom has moved 0.8 Å towards the defect's site.", "At a charge of +3, DD-RSH-CAM leaves a force of 2.0 eV/Å, net of any in the perfect cell, on an atom, so that state might gain up to some tenths of an eV by relaxing.", "No charge more positive than +3 was calculated, though it may reach one, so a level may be missing. Each charge's spin was chosen at a k-point that splits degenerate levels, and in PBEsol unless another came close there, so a higher one may be the true one. Only the nearest neighbours are listed, so longer bonds may be left out."]}, "run_times": {"this_property": ["Our DFT code, r²SCAN DFPT permittivity and Born charges with their ground state (20 atoms, 36 k-points, further k-points of its own for the field's response): 23 s on 16 vCPUs (AMD EPYC).", "Our DFT code, RPA@r²SCAN dielectric matrix at one q-point with its ground state (20 atoms, 2 k-points, 1,067 empty bands, 150 eV screening cutoff): 37 s on 16 vCPUs (Intel Xeon).", "Our DFT code, DD-RSH-CAM single point (20 atoms, 24 k-points): 65 s on 16 vCPUs (Intel Xeon).", "Our DFT code, DD-RSH-CAM's screened stand-in single point with band energies (20 atoms, 24 k-points, bands at 3 k-points): 2.8 min on 16 vCPUs (Intel Xeon).", "Our DFT code, r²SCAN single point (20 atoms, 36 k-points): 16 s on 4 vCPUs (Intel Xeon).", "Our DFT code, HSE06 single point with band energies (20 atoms, 24 k-points, bands at 3 k-points): 71 s on 16 vCPUs (AMD EPYC).", "Our DFT code, r²SCAN single point with band energies (20 atoms, 72 k-points, bands at 4 k-points): 28 s on 4 vCPUs (Intel Xeon).", "Our DFT code, r²SCAN DFPT Γ-point phonons, permittivity and Born charges with their ground state (20 atoms, 36 k-points, further k-points of its own for the field's response): 61 s on 16 vCPUs (AMD EPYC).", "pydefect, finite-size charge corrections, 27 runs: 1 to 3 s each on 4 vCPUs, summing to 61 s.", "Its runs, timed or not, include those on the perfect crystal, and the semilocal search for the defect's structures."]}}